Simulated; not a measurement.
{"fragment": "H", "formula": "H", "covered_by": "(Cp)*, 3 in the cell, or 1.7 a nm²", "abbreviations": {"Cp": "cyclopentadienyl, C5H5"}, "face": "Mo(110)", "about": "Part of a network of reactions for the thermal atomic layer deposition of Mo on itself. The slab was cut from the crystal at rev-vdW-DF2's lattice (a = 3.149 Å), and is 6.7 Å thick, with its lowest 50% of atoms held. In rev-vdW-DF2's tests of this slab with Cl, CO and an adatom, a finer k-mesh than the energies' moved an energy of adsorption by up to 0.03 eV (1.5%), a wider cell (where the site was the same) by 0.02 eV (0.8%), and more held layers by 0.02 eV (0.9%), where the percentages are of those energies' mean size. ", "method": "Plane-wave PAW DFT in our DFT code. rev-vdW-DF2 made the structures and vibrations, from starts that learned potentials proposed, and r²SCAN+rVV10, optB88-vdW and RPBE are single points on those structures. optB88-vdW is close kin to rev-vdW-DF2, so their agreement shows little. RPBE has no dispersion, so it binds large fragments too weakly, to the slab and to each other. A star marks what is adsorbed. Energies are electronic, with no zero-point energy unless they say so. PET-MAD ran with D3 dispersion. The slab is Mo100, with its lowest 50 atoms held, in a cell of 1.75 nm² by 22.5 Å, with a dipole correction. Its k-mesh is 2×2 shifted for structures and 3×3 for energies, which are extrapolated from a Gaussian smearing of 0.2 eV. Each energy had a search for lower electronic states. rev-vdW-DF2's also tested for a magnet, and the other methods have spin only where it found one. In a bond or a structure the slab's atoms are marked (s) and the layer's (l), and z is from the slab's highest atom under the layer alone. Atoms count as bonded within 1.22 times the sum of their covalent radii plus 0.1 Å, and hollows of different stacking aren't told apart. Wavenumbers are with the slab held still, so by the reduced mass the stretch of a bond to one of its atoms is too low, by up to about half where that atom is much the lighter. The layer is held still too, so the stretch of a heavy atom's bond to one of its light atoms can be several times too low. The layer's copies are spectators, and whatever the equation names is added to them. Every structure has that same count, which stay whole on the slab but are arranged anew, and its energy is taken against the layer alone, as its own search arranged it, which needn't be the lowest way. What is added can squeeze the spectators into the rest of a small cell, which can cost more than on a wide face at this coverage. Only a metal atom that is added, bare or in a complex, may bond to spectators, and not if one of its ligands is their like. Any other bond to one counts as another species, and so as another step. Whether such a layer would form, or last at a process's temperature, isn't tested here.", "the_layer_alone_in_rev-vdW-DF2": {"copies_by_their_bonds": {"C to 1 Mo; C to 2 Mo (×4)": 3}}, "known_errors": ["Against 9 binding energies of H, O and small molecules on Ru, Rh and Ir, derived from measurements, the mean absolute error was 0.33 eV (29% of the mean size) in rev-vdW-DF2, 0.49 (43%) in r²SCAN+rVV10, 0.33 (29%) in optB88-vdW and 0.29 (25%) in RPBE. In rev-vdW-DF2, all of them were too strong. RPBE's error is mostly that of NH₃ and two alkanes, which it binds too weakly or not at all. In rev-vdW-DF2, 7 differences between them of over 0.2 eV (0.61 on average) were 25% off, and 100% had the right sign. So rev-vdW-DF2 missed our pass mark (0.2 eV and 25%, with differences under 50% off and 85% right in sign). Trends between faces are barely tested. No measured case had a halogen, a precursor or a large ligand, or was on Mo or a compound.", "That check is of clean faces. Among spectators only two values were checked, water's binding among O on Ru and CO's barrier to burning among O on Rh (with 0.44 of a layer, against the measured 0.5), and the mean absolute error was 0.18 eV (20% of the mean size) in rev-vdW-DF2, 0.33 (37%) in r²SCAN+rVV10, 0.18 (21%) in optB88-vdW and 0.27 (30%) in RPBE. These are too few for a pass.", "A lower arrangement may exist. A fragment that is no step's reactant has seldom had such a start.", "Of 161 random states and tops on covered faces, a search twice as long from another seed found one lower by over 0.1 eV for 29 (18%), by 1.12 eV at most, and only a higher one for 25. It found one for 1 of the 2 that had none.", "In 14 random cases with no spin in the narrower cells, VASP's r²SCAN+rVV10 gave the saddles' heights over their two ends within 0.008 eV of this program's on average (1.0% of their mean size), and 0.04 eV at worst."], "search": "The learned potential PET-MAD relaxed 56 starts, and then 32 changes to the lowest. Another learned potential relaxed the lowest again. DFT relaxed 3 of the proposed structures.", "reaction": "0.5 H2(g) → H*", "its_energy_eV": {"covered": {"rev-vdW-DF2": -0.68, "r²SCAN+rVV10": -0.79, "optB88-vdW": -0.65, "RPBE": -0.47, "range": "0.32 eV, 49% of their mean size (0.14 eV without RPBE)", "signs": "agree"}, "clean": {"rev-vdW-DF2": -0.7, "r²SCAN+rVV10": -0.81, "optB88-vdW": -0.67, "RPBE": -0.58}}, "rise_from_the_clean_face_eV": {"rev-vdW-DF2": 0.02, "r²SCAN+rVV10": 0.02, "optB88-vdW": 0.02, "RPBE": 0.11, "range": "0.09 eV, of values near zero (0.00 eV without RPBE)", "signs": "too near zero to tell"}, "in_rev-vdW-DF2": {"bonded": "H to 3 Mo", "bonded_on_the_clean_face": "H to 3 Mo", "bonds_to_the_slab_Å": {"H1–Mo(s)": [1.93, 2.03, 2.06]}, "bader_charge_e": -0.47, "work_function_eV": {"the_layer_alone": 3.71, "with_it": 3.75}, "wavenumbers_cm-1": "720 799 1150", "to_the_nearest_spectators_Å": ["H1–H(l) 3.93", "H1–H(l) 4.45", "H1–H(l) 5.11"], "structure_Å": "H1 0.00 0.00 1.03; Mo(s) -0.34 -1.67 -0.07; Mo(s) -1.28 0.90 -0.10; Mo(s) 1.46 0.88 -0.12; H(l) 3.68 -0.01 2.41; H(l) 2.20 -3.56 2.52; H(l) 2.28 4.32 2.52"}, "notes": ["Some of the clean face's values are from a cell of another width."], "run_times": ["a search for a fragment's layers with the learned potential PET-MAD (190 atoms): 2,971 s on 16 vCPUs (AMD EPYC).", "anneals by molecular dynamics, and relaxations with a learned potential, and not DFT (130 atoms): 124 s on one shared H100.", "relaxations with a learned potential, and not DFT, 2 runs (130 to 131 atoms): 1 to 2 s each on one shared H100.", "rev-vdW-DF2 relaxation of a slab in our DFT code, 7 runs (130 to 131 atoms): 155 to 647 s each on 16 vCPUs (AMD EPYC, Intel Xeon).", "rev-vdW-DF2 single point on a slab in our DFT code, with a search for lower electronic states, 4 runs (130 to 131 atoms): 72 to 1,491 s each on 16 vCPUs (AMD EPYC, Intel Xeon).", "a search for a fragment's poses with the learned potential PET-MAD (101 atoms): 42 s on 16 vCPUs (AMD EPYC).", "a search for a fragment's poses among spectators with the learned potential PET-MAD (131 atoms): 191 s on 16 vCPUs (AMD EPYC).", "r²SCAN+rVV10 single point on a slab in our DFT code, with a search for lower electronic states, 2 runs (130 to 131 atoms): 316 to 358 s each on 16 vCPUs (Intel Xeon).", "optB88-vdW single point on a slab in our DFT code, with a search for lower electronic states, 2 runs (130 to 131 atoms): 109 to 148 s each on 16 vCPUs (AMD EPYC).", "RPBE single point on a slab in our DFT code, with a search for lower electronic states, 2 runs (130 to 131 atoms): 107 to 137 s each on 16 vCPUs (AMD EPYC).", "rev-vdW-DF2 force constants of an adsorbate by finite differences in our DFT code (131 atoms): 232 s on 16 vCPUs (AMD EPYC)."]}